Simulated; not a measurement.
{"formula": "PbMn7O12", "space_group": "Im-3", "property": "magnetic moments under pressure", "method": {"name": "r²SCAN+U (U = 1.7 eV on Mn), from cells of slightly less and more volume with the shape and atoms relaxed, at 0 K", "program": "dft", "known_error": "In our tests of r²SCAN on three strongly magnetic metals, the net moment's fall with pressure was within 12% of the measured one in two of them, but three times too small in YFe₂, and in 29 crystals whose d ln m/d ln V was 1 or more, another meta-GGA found no magnetic order in half, and typically differed by a factor of two in the rest."}, "notes": ["The values leave out spin–orbit coupling.", "The remaining notes are on the crystal's structure and ground state.", "r²SCAN+U can choose the wrong magnetic order, or give one to a crystal that really has none."], "caution": "The crystal's structure or ground state is in some doubt; see the notes after the results.", "values": {"log_moment_slope_with_log_volume": 0.37, "hydrostatic_bulk_modulus_GPa": 195}, "structure": {"cell": {"a": 7.448}, "sites": [["Pb", "2a", 0, 0, 0], ["Mn", "6b", 0, 0.5, 0.5], ["Mn", "8c", 0.25, 0.25, 0.25], ["O", "24g", 0, 0.1813, 0.3141]], "relaxed_in": "r²SCAN+U (U = 1.7 eV on Mn)", "starting_structure": "a calculated one from the Materials Project"}, "ground_state": {"method": "r²SCAN+U", "program": "dft", "energy_above_hull_meV_per_atom": 17, "magnetic_order": "ferromagnetic", "kind_of_order_is_decided_in_this_method": false}, "notes_on_the_results": {"notes": ["With 2% less and more volume (steps of 0.02 in ln V), and the shape and atoms relaxed, in the same magnetic order, the pressure changes by +4.09 and −3.71 GPa, which is a bulk modulus of 195 GPa.", "The integral of the spin density's size, which is 1.46 μB per atom, changes by −0.71% when squeezed and by +0.75% when stretched, so d ln m/d ln V is 0.37. The net moment doesn't change.", "The remaining notes are on the crystal's structure and ground state.", "The Mn ions lie on a symmetry axis and, by a rough count from the net moment, may have their d level partly filled, and no run started from a Jahn–Teller distortion that alternates from ion to ion. So r²SCAN+U could have missed a gap that needs such a distortion, or an order of the orbitals or charges.", "The crystal comes out as a metal with its U, which suits insulators: a U favours moments, and an order of charges or orbitals that would open a gap can be missed."]}, "run_times": {"this_property": ["r²SCAN+U relaxation in a fixed cell, 3 runs (20 atoms, 8×8×8 k-mesh, spin-polarised, 3 steps): 25 to 32 s each on 16 vCPUs (AMD EPYC), summing to 84 s."]}}